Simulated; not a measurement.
{"formula": "Ba2PI", "space_group": "R-3m", "property": "band gap", "method": {"name": "HSE06, without phonons or spin–orbit coupling, but for the values that name the coupling", "program": "dft", "known_error": "In our tests on 150 semiconductors to which it gave 1 to 4 eV, HSE06 missed the measured gap by 0.3 eV on average, and was up to about 1 eV too narrow in ionic ones."}, "notes": ["The change that spin–orbit coupling makes to the gap is from HSE06 made self-consistent with it.", "Coordinates of k are in the reciprocal axes of the conventional cell."], "structure": {"cell": {"a": 4.728, "c": 24.734}, "sites": [["Ba", "6c", 0, 0, 0.2664], ["P", "3a", 0, 0, 0], ["I", "3b", 0, 0, 0.5]], "relaxed_in": "r²SCAN+rVV10", "starting_structure": "a calculated one, made by putting other elements into a structure from the Materials Project or the Crystallography Open Database and relaxing it with the learned potential PET-OMat"}, "values": {"band_gap_eV": 1.91, "gap_type": "direct", "valence_top_at": "zone-boundary point k = (0, 0.5, 1)", "conduction_bottom_at": "zone-boundary point k = (0, 0.5, 1)", "least_direct_gap_eV": 1.91, "band_gap_with_spin_orbit_eV": 1.88, "least_direct_gap_with_spin_orbit_eV": 1.88}, "ground_state": {"method": "r²SCAN+rVV10", "program": "dft", "energy_above_hull_meV_per_atom": 0, "band_gap_eV": 1.45, "band_gap_with_spin_orbit_eV": 1.42, "magnetic_order": "none"}, "run_times": {"this_property": ["HSE06 single point with band energies (4 atoms, 108 k-points, bands at 2 k-points): 17 s on 16 vCPUs (Intel Xeon).", "HSE06 single point (4 atoms, 36 k-points): 6 s on 16 vCPUs (Intel Xeon).", "HSE06+SOC single point (4 atoms, 36 k-points): 13 s on 16 vCPUs (AMD EPYC).", "Together these used 9.6 vCPU-minutes."]}}